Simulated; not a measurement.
{"formula": "SrCa2VF8", "space_group": "P2/m", "property": "effective masses", "method": {"name": "r²SCAN+U without spin–orbit coupling or phonons, as the bare bands' conductivity masses, averaged over each edge's carriers at 300 K", "program": "The DFT code and BoltzTraP2 26.3.1"}, "notes": ["A carrier's mass is the harmonic mean over directions.", "The distance to the next band is the least at one k-point, among the states within 0.1 eV of the edge.", "A density-of-states mass is that of one band with both spins which would hold as many carriers.", "The moments are held in their order, which a real crystal may have lost at 300 K. Another order, even of nearly the same energy, can halve or double a heavy mass.", "Values are capped at 50 mₑ. A heavier mass is only rough, and the interpolation's noise can make it far too light.", "These masses can depend strongly on the U, and with the same U two codes differed by a quarter in one of our tests. Real carriers in such a crystal may hop as small polarons, which are left out.", "Coordinates of k are in the reciprocal axes of the conventional cell.", "The remaining notes are on the crystal's structure and ground state.", "In our tests on five chlorides and bromides, the gap in r²SCAN with a U was up to 1.5 eV too narrow. We have tested no fluoride, whose gap may be several eV too narrow.", "r²SCAN+U can choose the wrong magnetic order, or give one to a crystal that really has none."], "caution": "Some of these results are doubtful; see the notes after them.", "values": {"electron_mass_mₑ": 0.6, "electron_masses_by_direction_mₑ": {"at 4° from c": 0.57, "along b": 0.58, "at 4° from the normal to the bc plane": 0.65}, "electron_density_of_states_mass_mₑ": 0.37, "effective_density_of_conduction_states_at_300_K_per_cm3": 5.6e+18, "conduction_bottom_at": "Γ", "distance_to_the_next_conduction_band_of_its_spin_eV": 0.7, "distance_to_the_conduction_bottom_of_the_other_spin_eV": 0.19, "hole_mass_mₑ": 6.8, "hole_masses_by_direction_mₑ": {"along a": 2.3, "normal to the ab plane": "over 50", "along b": "over 50"}, "hole_density_of_states_mass_mₑ": 7.7, "effective_density_of_valence_states_at_300_K_per_cm3": 5.4e+20, "valence_top_at": "zone-boundary point k = (0, 0.5, 0.5)", "distance_to_the_next_valence_band_of_its_spin_eV": 0.5, "distance_to_the_valence_top_of_the_other_spin_eV": "over 3"}, "structure": {"cell": {"a": 4.028, "b": 7.521, "c": 5.43, "beta": 93.95}, "sites": [["Sr", "1a", 0, 0, 0], ["Ca", "2l", 0.5, 0.2627, 0.5], ["V", "1b", 0, 0.5, 0], ["F", "2m", 0.4947, 0, 0.7372], ["F", "2n", 0.4384, 0.5, 0.2399], ["F", "4o", 0.0368, 0.2738, 0.7506]], "relaxed_in": "r²SCAN+U (U = 1 eV on V)", "starting_structure": "a calculated one from the Alexandria database"}, "ground_state": {"method": "r²SCAN+U", "program": "dft", "energy_above_hull_meV_per_atom": 63, "magnetic_order": "ferromagnetic", "kind_of_order_is_decided_in_this_method": false}, "notes_on_the_results": {"notes": ["Holes, whose edge lies at the zone-boundary point k = (0, 0.5, 0.5): 2.33 mₑ along a, 78 normal to the ab plane and 52000 along b, with a harmonic mean of 6.79. Their density-of-states mass, that of one band with both spins which would hold as many carriers as all their valleys do, is 7.69 mₑ. At the edge's own wavevector, the next band of its spin lies 0.61 eV lower. Among the states within 0.1 eV of the edge, that vertical distance falls to about 0.50 eV. The other spin's edge lies about 4.94 eV lower.", "The remaining notes are on the crystal's structure and ground state.", "The magnetic order is undecided, since the lowest states are too close to rank with confidence.", "The gap depends on the order: in r²SCAN+U and on the same k-points, another state, with opposed spins and no net moment, has a gap that is 0.30 eV wider."], "on_the_method": {"known_error": "We have no test on magnets or on bands as narrow as its holes', whose masses depend strongly on the functional and the U, and whose real carriers often hop as small polarons."}}, "run_times": {"this_property": ["r²SCAN+U single point with band energies, 6 runs (12 atoms, 256 k-points, spin-polarised): from 12 s (bands at 1 k-point) to 26 s (bands at 154 k-points) on 16 vCPUs (AMD EPYC), summing to 2.1 min.", "BoltzTraP2, band interpolation and Boltzmann transport (12 atoms, 3 bands, 488 irreducible k-points): 5 s on 4 vCPUs (AMD EPYC).", "Together these used 33 vCPU-minutes."]}}